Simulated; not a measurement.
{"material": "amorphous Sr₀.₆Si₀.₄O₁.₄ on 4H-SiC", "family": "amorphous insulators on GaN and silicon carbide", "design": {"channel": "4H-SiC", "host": "Sr", "guest": "Si", "share": 0.4, "nitrogen": 0}, "what": "one periodic stack of amorphous Sr₀.₆Si₀.₄O₁.₄ and 4H-SiC(0001), with two interfaces", "formula": "Sr25C120H24O71Si137", "method": "Quenched from the melt with the learned potential PET-MAD, and partly relaxed in r²SCAN with the channel's inner planes held. The barriers use this stack's line-up, HSE06 edges for the channel, and dielectric-dependent PBE0 edges for the vibrating glass. The channel is two mirrored halves, whose backs are capped with hydrogen and face each other across a gap.", "check_against_measurements": {"summary": "Barriers for holes were compared with 18 photoemission values from three groups, mostly of simple oxides on GaN. A change of insulator within one group's values was 0.63 eV off, against 1.03 eV for predicting no change, but among the metal oxides alone it was hardly better than predicting no change. Barriers for electrons failed the same check (1.6 eV off, no better than no change), and oxynitrides, the interface's own dipole and the other properties are unchecked.", "properties": {"barrier for holes": {"bar": "missed, with an error in a change of 0.63 eV, where 0.5 was allowed and predicting no change gives 1.03", "least_change_taken_as_resolved": "0.65 eV"}}, "failed": {"barrier for electrons": "an error in a change of 1.63 eV, against a bar of 0.50 and 1.60 for predicting no change"}}, "known_limit": "Against 12 measured cases on GaN and SiC, ten of this method's conduction edges were within about 0.8 eV, as often high as low. MgO's was about 3 eV too low, and that of an oxide of Al and Ti 1.5 eV too high. So a change in the barrier for electrons between insulators was no better than predicting none.", "caveats": ["By our own rule, a cell is partly crystallised if its cations' strongest Bragg peak is over half a perfect crystal's. Glassy ones have 0.15 to 0.4 of it, and some lie between.", "The hybrid's gaps of these glasses can miss those of real films by about 2 eV either way. Silica's is 9.9 eV against a measured 8.9 (Afanas'ev and Stesmans, 2000), and MgO's barriers on GaN are 2.3 eV for holes and 0.1 for electrons, against a measured 1.2 and 2.8 (Supardan and colleagues, 2019)."], "quench_ps": 13.8, "partly_crystallised": false, "strongest_bragg_peak_of_the_cations": 0.188, "barriers_ev": {"electrons": 1.81, "holes": 1.417}, "r2scan_gap_at_one_k_point_ev": 2.109, "largest_force_left_ev_angstrom": 0.22, "structure_from_learned_potential": {"lattice_angstrom": [[9.228, 5.328, 0.0], [-9.228, 5.328, 0.0], [0.0, 0.0, 47.624]], "sites_fractional": [["Si", 0.0036, 0.5024, 0.5741], ["Si", 0.1696, 0.8433, 0.5782], ["Si", 0.0001, 0.005, 0.5741], ["Si", 0.1682, 0.3345, 0.5732], ["Si", 0.3325, 0.666, 0.5756], ["Si", 0.3374, 0.1714, 0.5746], ["Si", 0.5023, 0.5021, 0.5748], ["Si", 0.6722, 0.841, 0.5761], ["Si", 0.5004, 0.0003, 0.5787], ["Si", 0.6654, 0.3354, 0.575], ["Si", 0.8361, 0.6681, 0.579], ["Si", 0.8334, 0.1735, 0.5721], ["C", 0.169, 0.6736, 0.5632], ["C", 0.3357, 0.0032, 0.5632], ["C", 0.1688, 0.1682, 0.5619], ["C", 0.3354, 0.5023, 0.5617], ["C", 0.5011, 0.8331, 0.5639], ["C", 0.5021, 0.3371, 0.5609], ["C", 0.6704, 0.6716, 0.5641], ["C", 0.8337, 0.0041, 0.5608], ["C", 0.6641, 0.1686, 0.5623], ["C", 0.8352, 0.502, 0.5633], ["C", 0.0004, 0.836, 0.5638], ["C", 0.0029, 0.337, 0.5605], ["Si", 0.1673, 0.6688, 0.5229], ["Si", 0.3337, 0.0001, 0.5232], ["Si", 0.1671, 0.1666, 0.5221], ["Si", 0.3341, 0.5008, 0.5222], ["Si", 0.5001, 0.8331, 0.5233], ["Si", 0.5004, 0.3337, 0.522], ["Si", 0.6677, 0.6679, 0.5233], ["Si", 0.8329, 0.9999, 0.5218], ["Si", 0.6651, 0.1666, 0.5226], ["Si", 0.8335, 0.5005, 0.523], ["Si", 0.0001, 0.8333, 0.5233], ["Si", 0.0004, 0.3341, 0.5215], ["C", 0.1667, 0.5, 0.5095], ["C", 0.3333, 0.8333, 0.5095], ["C", 0.1667, 1.0, 0.5095], ["C", 0.3333, 0.3333, 0.5095], ["C", 0.5, 0.6667, 0.5095], ["C", 0.5, 0.1667, 0.5095], ["C", 0.6667, 0.5, 0.5095], ["C", 0.8333, 0.8333, 0.5095], ["C", 0.6667, 1.0, 0.5095], ["C", 0.8333, 0.3333, 0.5095], ["C", 0.0, 0.6667, 0.5095], ["C", 0.0, 0.1667, 0.5095], ["Si", 0.1667, 0.5, 0.4697], ["Si", 0.3333, 0.8333, 0.4697], ["Si", 0.1667, 1.0, 0.4697], ["Si", 0.3333, 0.3333, 0.4697], ["Si", 0.5, 0.6667, 0.4697], ["Si", 0.5, 0.1667, 0.4697], ["Si", 0.6667, 0.5, 0.4697], ["Si", 0.8333, 0.8333, 0.4697], ["Si", 0.6667, 1.0, 0.4697], ["Si", 0.8333, 0.3333, 0.4697], ["Si", 0.0, 0.6667, 0.4697], ["Si", 0.0, 0.1667, 0.4697], ["C", 0.1667, 0.6667, 0.4564], ["C", 0.3333, 0.0, 0.4564], ["C", 0.1667, 0.1667, 0.4564], ["C", 0.3333, 0.5, 0.4564], ["C", 0.5, 0.8333, 0.4564], ["C", 0.5, 0.3333, 0.4564], ["C", 0.6667, 0.6667, 0.4564], ["C", 0.8333, 0.0, 0.4564], ["C", 0.6667, 0.1667, 0.4564], ["C", 0.8333, 0.5, 0.4564], ["C", 0.0, 0.8333, 0.4564], ["C", 0.0, 0.3333, 0.4564], ["Si", 0.1667, 0.6667, 0.4168], ["Si", 0.3333, 0.0, 0.4168], ["Si", 0.1667, 0.1667, 0.4168], ["Si", 0.3333, 0.5, 0.4168], ["Si", 0.5, 0.8333, 0.4168], ["Si", 0.5, 0.3333, 0.4168], ["Si", 0.6667, 0.6667, 0.4168], ["Si", 0.8333, 0.0, 0.4168], ["Si", 0.6667, 0.1667, 0.4168], ["Si", 0.8333, 0.5, 0.4168], ["Si", 0.0, 0.8333, 0.4168], ["Si", 0.0, 0.3333, 0.4168], ["C", 1.0, 0.5, 0.4037], ["C", 0.1667, 0.8333, 0.4037], ["C", 0.0, 0.0, 0.4037], ["C", 0.1667, 0.3333, 0.4037], ["C", 0.3333, 0.6667, 0.4037], ["C", 0.3333, 0.1667, 0.4037], ["C", 0.5, 0.5, 0.4037], ["C", 0.6667, 0.8333, 0.4037], ["C", 0.5, 1.0, 0.4037], ["C", 0.6667, 0.3333, 0.4037], ["C", 0.8333, 0.6667, 0.4037], ["C", 0.8333, 0.1667, 0.4037], ["Si", 1.0, 0.5, 0.364], ["Si", 0.1667, 0.8333, 0.364], ["Si", 0.0, 0.0, 0.364], ["Si", 0.1667, 0.3333, 0.364], ["Si", 0.3333, 0.6667, 0.364], ["Si", 0.3333, 0.1667, 0.364], ["Si", 0.5, 0.5, 0.364], ["Si", 0.6667, 0.8333, 0.364], ["Si", 0.5, 1.0, 0.364], ["Si", 0.6667, 0.3333, 0.364], ["Si", 0.8333, 0.6667, 0.364], ["Si", 0.8333, 0.1667, 0.364], ["C", 0.1667, 0.6667, 0.3507], ["C", 0.3333, 0.0, 0.3507], ["C", 0.1667, 0.1667, 0.3507], ["C", 0.3333, 0.5, 0.3507], ["C", 0.5, 0.8333, 0.3507], ["C", 0.5, 0.3333, 0.3507], ["C", 0.6667, 0.6667, 0.3507], ["C", 0.8333, 0.0, 0.3507], ["C", 0.6667, 0.1667, 0.3507], ["C", 0.8333, 0.5, 0.3507], ["C", 0.0, 0.8333, 0.3507], ["C", 0.0, 0.3333, 0.3507], ["H", 0.1667, 0.6667, 0.3282], ["H", 0.3333, 0.0, 0.3282], ["H", 0.1667, 0.1667, 0.3282], ["H", 0.3333, 0.5, 0.3282], ["H", 0.5, 0.8333, 0.3282], ["H", 0.5, 0.3333, 0.3282], ["H", 0.6667, 0.6667, 0.3282], ["H", 0.8333, 0.0, 0.3282], ["H", 0.6667, 0.1667, 0.3282], ["H", 0.8333, 0.5, 0.3282], ["H", 0.0, 0.8333, 0.3282], ["H", 0.0, 0.3333, 0.3282], ["Si", 0.9965, 0.4974, 0.0004], ["Si", 0.1686, 0.8334, 0.0014], ["Si", 0.9945, 0.0023, 0.0009], ["Si", 0.1699, 0.3368, 0.9981], ["Si", 0.3357, 0.6697, 0.9997], ["Si", 0.3251, 0.1579, 0.9993], ["Si", 0.5038, 0.5084, 0.9985], ["Si", 0.6734, 0.8401, 0.0003], ["Si", 0.4991, 1.0, 0.0014], ["Si", 0.6627, 0.3331, 0.0016], ["Si", 0.8348, 0.6678, 0.0017], ["Si", 0.8348, 0.167, 0.0002], ["C", 0.1653, 0.6642, 0.0127], ["C", 0.3331, 0.9982, 0.0144], ["C", 0.1644, 0.1679, 0.0128], ["C", 0.3352, 0.5038, 0.0124], ["C", 0.5018, 0.8342, 0.0131], ["C", 0.4951, 0.3329, 0.0119], ["C", 0.6702, 0.671, 0.0132], ["C", 0.8327, 0.0038, 0.0151], ["C", 0.6665, 0.1674, 0.0126], ["C", 0.8321, 0.4992, 0.0143], ["C", 0.0021, 0.8359, 0.0127], ["C", 0.001, 0.3344, 0.0124], ["Si", 0.1665, 0.6658, 0.053], ["Si", 0.3332, 0.9999, 0.0535], ["Si", 0.1664, 0.1674, 0.0525], ["Si", 0.3337, 0.5007, 0.0524], ["Si", 0.5003, 0.833, 0.053], ["Si", 0.4986, 0.3334, 0.0523], ["Si", 0.6669, 0.6673, 0.0529], ["Si", 0.8333, 0.0009, 0.0537], ["Si", 0.6666, 0.1665, 0.053], ["Si", 0.8331, 0.4997, 0.0536], ["Si", 0.0006, 0.8342, 0.053], ["Si", 0.0005, 0.3334, 0.0526], ["C", 0.1667, 0.5, 0.066], ["C", 0.3333, 0.8333, 0.066], ["C", 0.1667, 1.0, 0.066], ["C", 0.3333, 0.3333, 0.066], ["C", 0.5, 0.6667, 0.066], ["C", 0.5, 0.1667, 0.066], ["C", 0.6667, 0.5, 0.066], ["C", 0.8333, 0.8333, 0.066], ["C", 0.6667, 1.0, 0.066], ["C", 0.8333, 0.3333, 0.066], ["C", 0.0, 0.6667, 0.066], ["C", 0.0, 0.1667, 0.066], ["Si", 0.1667, 0.5, 0.1057], ["Si", 0.3333, 0.8333, 0.1057], ["Si", 0.1667, 1.0, 0.1057], ["Si", 0.3333, 0.3333, 0.1057], ["Si", 0.5, 0.6667, 0.1057], ["Si", 0.5, 0.1667, 0.1057], ["Si", 0.6667, 0.5, 0.1057], ["Si", 0.8333, 0.8333, 0.1057], ["Si", 0.6667, 1.0, 0.1057], ["Si", 0.8333, 0.3333, 0.1057], ["Si", 0.0, 0.6667, 0.1057], ["Si", 0.0, 0.1667, 0.1057], ["C", 0.1667, 0.6667, 0.119], ["C", 0.3333, 0.0, 0.119], ["C", 0.1667, 0.1667, 0.119], ["C", 0.3333, 0.5, 0.119], ["C", 0.5, 0.8333, 0.119], ["C", 0.5, 0.3333, 0.119], ["C", 0.6667, 0.6667, 0.119], ["C", 0.8333, 0.0, 0.119], ["C", 0.6667, 0.1667, 0.119], ["C", 0.8333, 0.5, 0.119], ["C", 0.0, 0.8333, 0.119], ["C", 0.0, 0.3333, 0.119], ["Si", 0.1667, 0.6667, 0.1586], ["Si", 0.3333, 0.0, 0.1586], ["Si", 0.1667, 0.1667, 0.1586], ["Si", 0.3333, 0.5, 0.1586], ["Si", 0.5, 0.8333, 0.1586], ["Si", 0.5, 0.3333, 0.1586], ["Si", 0.6667, 0.6667, 0.1586], ["Si", 0.8333, 0.0, 0.1586], ["Si", 0.6667, 0.1667, 0.1586], ["Si", 0.8333, 0.5, 0.1586], ["Si", 0.0, 0.8333, 0.1586], ["Si", 0.0, 0.3333, 0.1586], ["C", 1.0, 0.5, 0.1717], ["C", 0.1667, 0.8333, 0.1717], ["C", 0.0, 0.0, 0.1717], ["C", 0.1667, 0.3333, 0.1717], ["C", 0.3333, 0.6667, 0.1717], ["C", 0.3333, 0.1667, 0.1717], ["C", 0.5, 0.5, 0.1717], ["C", 0.6667, 0.8333, 0.1717], ["C", 0.5, 1.0, 0.1717], ["C", 0.6667, 0.3333, 0.1717], ["C", 0.8333, 0.6667, 0.1717], ["C", 0.8333, 0.1667, 0.1717], ["Si", 1.0, 0.5, 0.2115], ["Si", 0.1667, 0.8333, 0.2115], ["Si", 0.0, 0.0, 0.2115], ["Si", 0.1667, 0.3333, 0.2115], ["Si", 0.3333, 0.6667, 0.2115], ["Si", 0.3333, 0.1667, 0.2115], ["Si", 0.5, 0.5, 0.2115], ["Si", 0.6667, 0.8333, 0.2115], ["Si", 0.5, 1.0, 0.2115], ["Si", 0.6667, 0.3333, 0.2115], ["Si", 0.8333, 0.6667, 0.2115], ["Si", 0.8333, 0.1667, 0.2115], ["C", 0.1667, 0.6667, 0.2247], ["C", 0.3333, 0.0, 0.2247], ["C", 0.1667, 0.1667, 0.2247], ["C", 0.3333, 0.5, 0.2247], ["C", 0.5, 0.8333, 0.2247], ["C", 0.5, 0.3333, 0.2247], ["C", 0.6667, 0.6667, 0.2247], ["C", 0.8333, 0.0, 0.2247], ["C", 0.6667, 0.1667, 0.2247], ["C", 0.8333, 0.5, 0.2247], ["C", 0.0, 0.8333, 0.2247], ["C", 0.0, 0.3333, 0.2247], ["H", 0.1667, 0.6667, 0.2472], ["H", 0.3333, 0.0, 0.2472], ["H", 0.1667, 0.1667, 0.2472], ["H", 0.3333, 0.5, 0.2472], ["H", 0.5, 0.8333, 0.2472], ["H", 0.5, 0.3333, 0.2472], ["H", 0.6667, 0.6667, 0.2472], ["H", 0.8333, 0.0, 0.2472], ["H", 0.6667, 0.1667, 0.2472], ["H", 0.8333, 0.5, 0.2472], ["H", 0.0, 0.8333, 0.2472], ["H", 0.0, 0.3333, 0.2472], ["O", 0.3321, 0.1026, 0.7323], ["O", 0.4123, 0.2165, 0.8918], ["Si", 0.4127, 0.0492, 0.7547], ["Si", 0.4999, 0.3385, 0.6226], ["O", 0.0232, 0.6954, 0.8406], ["Si", 0.5491, 0.8705, 0.8475], ["Sr", 0.0732, 0.9227, 0.9311], ["O", 0.8996, 0.8649, 0.8394], ["O", 0.064, 0.9393, 0.6583], ["O", 0.7579, 0.2371, 0.6744], ["O", 0.003, 0.4731, 0.8726], ["Sr", 0.1761, 0.7951, 0.7077], ["O", 0.4836, 0.3304, 0.6552], ["O", 0.8378, 0.1729, 0.6067], ["O", 0.882, 0.0742, 0.6527], ["O", 0.8371, 0.1576, 0.9654], ["O", 0.9876, 0.0273, 0.6084], ["O", 0.2411, 0.2941, 0.7012], ["O", 0.3471, 0.8713, 0.9198], ["Sr", 0.8793, 0.999, 0.7974], ["O", 0.8945, 0.1479, 0.7061], ["O", 0.7966, 0.4886, 0.922], ["O", 0.9681, 0.4891, 0.9647], ["O", 0.1869, 0.9628, 0.8316], ["O", 0.8038, 0.4299, 0.8302], ["Si", 0.8488, 0.04, 0.6198], ["O", 0.0966, 0.2644, 0.8167], ["Si", 0.8046, 0.5519, 0.7156], ["Si", 0.4168, 0.363, 0.8798], ["Sr", 0.5576, 0.8488, 0.7237], ["O", 0.176, 0.3285, 0.7622], ["O", 0.3743, 0.766, 0.8417], ["O", 0.8374, 0.66, 0.6126], ["Si", 0.0403, 0.8576, 0.8487], ["Sr", 0.8009, 0.2732, 0.7357], ["O", 0.3312, 0.7056, 0.7021], ["O", 0.7066, 0.9793, 0.9223], ["O", 0.0222, 0.4908, 0.6085], ["Sr", 0.6736, 0.6156, 0.8329], ["Sr", 0.8128, 0.7776, 0.6534], ["O", 0.3043, 0.1256, 0.9662], ["O", 0.5513, 0.6405, 0.7535], ["Sr", 0.3904, 0.7384, 0.7885], ["Sr", 0.2658, 0.1766, 0.8041], ["O", 0.3068, 0.6325, 0.6106], ["Si", 0.3369, 0.8456, 0.9526], ["Si", 0.1607, 0.4827, 0.6224], ["O", 0.6261, 0.9274, 0.8165], ["O", 0.5804, 0.0174, 0.8655], ["Si", 0.8347, 0.0206, 0.947], ["Sr", 0.369, 0.3229, 0.9387], ["Si", 0.8227, 0.4969, 0.9552], ["Sr", 0.845, 0.9567, 0.8814], ["Sr", 0.5061, 0.1741, 0.6888], ["Sr", 0.2154, 0.4856, 0.8471], ["Sr", 0.1917, 0.2102, 0.6547], ["Sr", 0.1522, 0.4565, 0.7044], ["Si", 0.7429, 0.5823, 0.9021], ["O", 0.9519, 0.5389, 0.72], ["Sr", 0.4209, 0.3812, 0.7356], ["O", 0.6063, 0.7763, 0.8647], ["Si", 0.16, 0.87, 0.6472], ["O", 0.7804, 0.9003, 0.7505], ["O", 0.9609, 0.9901, 0.9674], ["O", 0.5568, 0.0658, 0.7384], ["Sr", 0.043, 0.7731, 0.7847], ["O", 0.4808, 0.9872, 0.9665], ["O", 0.3413, 0.7005, 0.9644], ["O", 0.0719, 0.8922, 0.882], ["O", 0.8437, 0.6493, 0.9671], ["O", 0.6611, 0.3989, 0.724], ["O", 0.4322, 0.3995, 0.847], ["Si", 0.7276, 0.7321, 0.7577], ["O", 0.9087, 0.2652, 0.781], ["O", 0.5003, 0.9877, 0.6116], ["O", 0.8078, 0.5745, 0.8724], ["O", 0.6795, 0.3493, 0.9665], ["O", 0.6948, 0.8651, 0.9664], ["O", 0.1863, 0.8286, 0.9663], ["O", 0.7946, 0.6003, 0.684], ["O", 0.9719, 0.1001, 0.9231], ["O", 0.501, 0.4833, 0.6093], ["O", 0.2868, 0.3866, 0.894], ["O", 0.305, 0.8739, 0.7621], ["Sr", 0.549, 0.7131, 0.9256], ["O", 0.1421, 0.4493, 0.6545], ["Si", 0.9148, 0.5299, 0.8539], ["Sr", 0.8693, 0.4772, 0.6495], ["O", 0.5145, 0.5307, 0.965], ["O", 0.3158, 0.9641, 0.6637], ["O", 0.8239, 0.6829, 0.7375], ["O", 0.6442, 0.9484, 0.6789], ["O", 0.1791, 0.3494, 0.9644], ["Sr", 0.3222, 0.9401, 0.8693], ["Si", 0.7912, 0.1061, 0.6788], ["Si", 0.0852, 0.3486, 0.7882], ["O", 0.7073, 0.8786, 0.6115], ["O", 0.7922, 0.7403, 0.9137], ["O", 0.775, 0.7173, 0.7893], ["O", 0.0796, 0.9982, 0.7763], ["O", 0.468, 0.1496, 0.7833], ["O", 0.1668, 0.3455, 0.6077], ["Sr", 0.0654, 0.0914, 0.7315], ["O", 0.6452, 0.3384, 0.6098], ["Sr", 0.0662, 0.362, 0.9224], ["O", 0.5643, 0.4951, 0.8992], ["Sr", 0.5887, 0.1145, 0.9156], ["Sr", 0.6847, 0.195, 0.8108], ["Sr", 0.4196, 0.8166, 0.6511], ["O", 0.3521, 0.1985, 0.6089], ["O", 0.0977, 0.706, 0.6582], ["O", 0.1735, 0.8641, 0.6121], ["O", 0.1628, 0.5209, 0.7973]]}, "structure_after_r2scan": {"lattice_angstrom": [[9.228, 5.328, 0.0], [-9.228, 5.328, 0.0], [0.0, 0.0, 47.624]], "sites_fractional": [["Si", 0.0026, 0.4991, 0.5746], ["Si", 0.1684, 0.8387, 0.578], ["Si", 0.0006, 0.002, 0.5737], ["Si", 0.1677, 0.3318, 0.5732], ["Si", 0.331, 0.6626, 0.5758], ["Si", 0.3363, 0.1684, 0.5743], ["Si", 0.5017, 0.4998, 0.5747], ["Si", 0.6716, 0.8377, 0.5758], ["Si", 0.4998, 0.9974, 0.5786], ["Si", 0.6651, 0.3328, 0.5751], ["Si", 0.8354, 0.6657, 0.5789], ["Si", 0.8331, 0.1703, 0.5725], ["C", 0.1679, 0.6701, 0.5633], ["C", 0.3349, 0.0004, 0.5632], ["C", 0.1685, 0.1664, 0.5617], ["C", 0.335, 0.5, 0.5618], ["C", 0.5001, 0.8302, 0.5639], ["C", 0.5016, 0.3347, 0.5608], ["C", 0.6695, 0.6689, 0.5638], ["C", 0.8336, 0.0017, 0.5607], ["C", 0.6643, 0.1664, 0.5625], ["C", 0.8349, 0.4994, 0.5634], ["C", 0.0004, 0.8336, 0.5635], ["C", 0.002, 0.3342, 0.5607], ["Si", 0.1671, 0.6681, 0.5231], ["Si", 0.3336, 0.9997, 0.5234], ["Si", 0.1671, 0.1663, 0.5221], ["Si", 0.3341, 0.5004, 0.5223], ["Si", 0.4997, 0.8323, 0.5234], ["Si", 0.5004, 0.3333, 0.522], ["Si", 0.6674, 0.6674, 0.5233], ["Si", 0.8328, 0.9996, 0.5219], ["Si", 0.6653, 0.1663, 0.5228], ["Si", 0.8336, 0.5, 0.5232], ["Si", 1.0, 0.8328, 0.5234], ["Si", 0.0002, 0.3336, 0.5218], ["C", 0.1667, 0.5, 0.5095], ["C", 0.3333, 0.8333, 0.5095], ["C", 0.1667, 1.0, 0.5095], ["C", 0.3333, 0.3333, 0.5095], ["C", 0.5, 0.6667, 0.5095], ["C", 0.5, 0.1667, 0.5095], ["C", 0.6667, 0.5, 0.5095], ["C", 0.8333, 0.8333, 0.5095], ["C", 0.6667, 1.0, 0.5095], ["C", 0.8333, 0.3333, 0.5095], ["C", 0.0, 0.6667, 0.5095], ["C", 0.0, 0.1667, 0.5095], ["Si", 0.1667, 0.5, 0.4697], ["Si", 0.3333, 0.8333, 0.4697], ["Si", 0.1667, 1.0, 0.4697], ["Si", 0.3333, 0.3333, 0.4697], ["Si", 0.5, 0.6667, 0.4697], ["Si", 0.5, 0.1667, 0.4697], ["Si", 0.6667, 0.5, 0.4697], ["Si", 0.8333, 0.8333, 0.4697], ["Si", 0.6667, 1.0, 0.4697], ["Si", 0.8333, 0.3333, 0.4697], ["Si", 0.0, 0.6667, 0.4697], ["Si", 0.0, 0.1667, 0.4697], ["C", 0.1667, 0.6667, 0.4564], ["C", 0.3333, 0.0, 0.4564], ["C", 0.1667, 0.1667, 0.4564], ["C", 0.3333, 0.5, 0.4564], ["C", 0.5, 0.8333, 0.4564], ["C", 0.5, 0.3333, 0.4564], ["C", 0.6667, 0.6667, 0.4564], ["C", 0.8333, 0.0, 0.4564], ["C", 0.6667, 0.1667, 0.4564], ["C", 0.8333, 0.5, 0.4564], ["C", 0.0, 0.8333, 0.4564], ["C", 0.0, 0.3333, 0.4564], ["Si", 0.1667, 0.6667, 0.4168], ["Si", 0.3333, 0.0, 0.4168], ["Si", 0.1667, 0.1667, 0.4168], ["Si", 0.3333, 0.5, 0.4168], ["Si", 0.5, 0.8333, 0.4168], ["Si", 0.5, 0.3333, 0.4168], ["Si", 0.6667, 0.6667, 0.4168], ["Si", 0.8333, 0.0, 0.4168], ["Si", 0.6667, 0.1667, 0.4168], ["Si", 0.8333, 0.5, 0.4168], ["Si", 0.0, 0.8333, 0.4168], ["Si", 0.0, 0.3333, 0.4168], ["C", 1.0, 0.5, 0.4037], ["C", 0.1667, 0.8333, 0.4037], ["C", 0.0, 0.0, 0.4037], ["C", 0.1667, 0.3333, 0.4037], ["C", 0.3333, 0.6667, 0.4037], ["C", 0.3333, 0.1667, 0.4037], ["C", 0.5, 0.5, 0.4037], ["C", 0.6667, 0.8333, 0.4037], ["C", 0.5, 1.0, 0.4037], ["C", 0.6667, 0.3333, 0.4037], ["C", 0.8333, 0.6667, 0.4037], ["C", 0.8333, 0.1667, 0.4037], ["Si", 1.0, 0.5, 0.364], ["Si", 0.1667, 0.8333, 0.364], ["Si", 0.0, 0.0, 0.364], ["Si", 0.1667, 0.3333, 0.364], ["Si", 0.3333, 0.6667, 0.364], ["Si", 0.3333, 0.1667, 0.364], ["Si", 0.5, 0.5, 0.364], ["Si", 0.6667, 0.8333, 0.364], ["Si", 0.5, 1.0, 0.364], ["Si", 0.6667, 0.3333, 0.364], ["Si", 0.8333, 0.6667, 0.364], ["Si", 0.8333, 0.1667, 0.364], ["C", 0.1667, 0.6667, 0.3507], ["C", 0.3333, 0.0, 0.3507], ["C", 0.1667, 0.1667, 0.3507], ["C", 0.3333, 0.5, 0.3507], ["C", 0.5, 0.8333, 0.3507], ["C", 0.5, 0.3333, 0.3507], ["C", 0.6667, 0.6667, 0.3507], ["C", 0.8333, 0.0, 0.3507], ["C", 0.6667, 0.1667, 0.3507], ["C", 0.8333, 0.5, 0.3507], ["C", 0.0, 0.8333, 0.3507], ["C", 0.0, 0.3333, 0.3507], ["H", 0.1667, 0.6667, 0.3282], ["H", 0.3333, 0.0, 0.3282], ["H", 0.1667, 0.1667, 0.3282], ["H", 0.3333, 0.5, 0.3282], ["H", 0.5, 0.8333, 0.3282], ["H", 0.5, 0.3333, 0.3282], ["H", 0.6667, 0.6667, 0.3282], ["H", 0.8333, 0.0, 0.3282], ["H", 0.6667, 0.1667, 0.3282], ["H", 0.8333, 0.5, 0.3282], ["H", 0.0, 0.8333, 0.3282], ["H", 0.0, 0.3333, 0.3282], ["Si", 0.9954, 0.4965, 0.0002], ["Si", 0.1672, 0.8329, 0.001], ["Si", 0.994, 0.0018, 0.0], ["Si", 0.166, 0.3349, 0.9978], ["Si", 0.3334, 0.6669, 0.9998], ["Si", 0.3308, 0.1598, 0.9992], ["Si", 0.5009, 0.5048, 0.998], ["Si", 0.6717, 0.8378, 0.9996], ["Si", 0.4965, 0.9968, 0.002], ["Si", 0.6613, 0.3312, 0.002], ["Si", 0.8327, 0.6663, 0.0013], ["Si", 0.8329, 0.1652, 0.9999], ["C", 0.1637, 0.6634, 0.0126], ["C", 0.3315, 0.9967, 0.0146], ["C", 0.1654, 0.1667, 0.012], ["C", 0.3326, 0.5011, 0.0122], ["C", 0.5009, 0.8316, 0.0132], ["C", 0.4963, 0.3333, 0.0126], ["C", 0.668, 0.6691, 0.0127], ["C", 0.8316, 0.0021, 0.0146], ["C", 0.6649, 0.1651, 0.0127], ["C", 0.8313, 0.4986, 0.0142], ["C", 0.0004, 0.8348, 0.0123], ["C", 0.9983, 0.3328, 0.0124], ["Si", 0.1661, 0.6655, 0.0528], ["Si", 0.3327, 0.9994, 0.0535], ["Si", 0.1664, 0.167, 0.052], ["Si", 0.3332, 0.5001, 0.0522], ["Si", 0.5004, 0.8324, 0.0529], ["Si", 0.4987, 0.3335, 0.0524], ["Si", 0.6665, 0.667, 0.0526], ["Si", 0.833, 0.0006, 0.0533], ["Si", 0.6664, 0.166, 0.053], ["Si", 0.8329, 0.4997, 0.0535], ["Si", 0.0004, 0.8341, 0.0527], ["Si", 1.0, 0.333, 0.0525], ["C", 0.1667, 0.5, 0.066], ["C", 0.3333, 0.8333, 0.066], ["C", 0.1667, 1.0, 0.066], ["C", 0.3333, 0.3333, 0.066], ["C", 0.5, 0.6667, 0.066], ["C", 0.5, 0.1667, 0.066], ["C", 0.6667, 0.5, 0.066], ["C", 0.8333, 0.8333, 0.066], ["C", 0.6667, 1.0, 0.066], ["C", 0.8333, 0.3333, 0.066], ["C", 0.0, 0.6667, 0.066], ["C", 0.0, 0.1667, 0.066], ["Si", 0.1667, 0.5, 0.1057], ["Si", 0.3333, 0.8333, 0.1057], ["Si", 0.1667, 1.0, 0.1057], ["Si", 0.3333, 0.3333, 0.1057], ["Si", 0.5, 0.6667, 0.1057], ["Si", 0.5, 0.1667, 0.1057], ["Si", 0.6667, 0.5, 0.1057], ["Si", 0.8333, 0.8333, 0.1057], ["Si", 0.6667, 1.0, 0.1057], ["Si", 0.8333, 0.3333, 0.1057], ["Si", 0.0, 0.6667, 0.1057], ["Si", 0.0, 0.1667, 0.1057], ["C", 0.1667, 0.6667, 0.119], ["C", 0.3333, 0.0, 0.119], ["C", 0.1667, 0.1667, 0.119], ["C", 0.3333, 0.5, 0.119], ["C", 0.5, 0.8333, 0.119], ["C", 0.5, 0.3333, 0.119], ["C", 0.6667, 0.6667, 0.119], ["C", 0.8333, 0.0, 0.119], ["C", 0.6667, 0.1667, 0.119], ["C", 0.8333, 0.5, 0.119], ["C", 0.0, 0.8333, 0.119], ["C", 0.0, 0.3333, 0.119], ["Si", 0.1667, 0.6667, 0.1586], ["Si", 0.3333, 0.0, 0.1586], ["Si", 0.1667, 0.1667, 0.1586], ["Si", 0.3333, 0.5, 0.1586], ["Si", 0.5, 0.8333, 0.1586], ["Si", 0.5, 0.3333, 0.1586], ["Si", 0.6667, 0.6667, 0.1586], ["Si", 0.8333, 0.0, 0.1586], ["Si", 0.6667, 0.1667, 0.1586], ["Si", 0.8333, 0.5, 0.1586], ["Si", 0.0, 0.8333, 0.1586], ["Si", 0.0, 0.3333, 0.1586], ["C", 1.0, 0.5, 0.1717], ["C", 0.1667, 0.8333, 0.1717], ["C", 0.0, 0.0, 0.1717], ["C", 0.1667, 0.3333, 0.1717], ["C", 0.3333, 0.6667, 0.1717], ["C", 0.3333, 0.1667, 0.1717], ["C", 0.5, 0.5, 0.1717], ["C", 0.6667, 0.8333, 0.1717], ["C", 0.5, 1.0, 0.1717], ["C", 0.6667, 0.3333, 0.1717], ["C", 0.8333, 0.6667, 0.1717], ["C", 0.8333, 0.1667, 0.1717], ["Si", 1.0, 0.5, 0.2115], ["Si", 0.1667, 0.8333, 0.2115], ["Si", 0.0, 0.0, 0.2115], ["Si", 0.1667, 0.3333, 0.2115], ["Si", 0.3333, 0.6667, 0.2115], ["Si", 0.3333, 0.1667, 0.2115], ["Si", 0.5, 0.5, 0.2115], ["Si", 0.6667, 0.8333, 0.2115], ["Si", 0.5, 1.0, 0.2115], ["Si", 0.6667, 0.3333, 0.2115], ["Si", 0.8333, 0.6667, 0.2115], ["Si", 0.8333, 0.1667, 0.2115], ["C", 0.1667, 0.6667, 0.2247], ["C", 0.3333, 0.0, 0.2247], ["C", 0.1667, 0.1667, 0.2247], ["C", 0.3333, 0.5, 0.2247], ["C", 0.5, 0.8333, 0.2247], ["C", 0.5, 0.3333, 0.2247], ["C", 0.6667, 0.6667, 0.2247], ["C", 0.8333, 0.0, 0.2247], ["C", 0.6667, 0.1667, 0.2247], ["C", 0.8333, 0.5, 0.2247], ["C", 0.0, 0.8333, 0.2247], ["C", 0.0, 0.3333, 0.2247], ["H", 0.1667, 0.6667, 0.2472], ["H", 0.3333, 0.0, 0.2472], ["H", 0.1667, 0.1667, 0.2472], ["H", 0.3333, 0.5, 0.2472], ["H", 0.5, 0.8333, 0.2472], ["H", 0.5, 0.3333, 0.2472], ["H", 0.6667, 0.6667, 0.2472], ["H", 0.8333, 0.0, 0.2472], ["H", 0.6667, 0.1667, 0.2472], ["H", 0.8333, 0.5, 0.2472], ["H", 0.0, 0.8333, 0.2472], ["H", 0.0, 0.3333, 0.2472], ["O", 0.3341, 0.0453, 0.7296], ["O", 0.3951, 0.1967, 0.8913], ["Si", 0.4057, 0.0069, 0.7565], ["Si", 0.4981, 0.3349, 0.6222], ["O", 0.9827, 0.6469, 0.8405], ["Si", 0.5249, 0.8252, 0.8449], ["Sr", 0.0247, 0.8751, 0.9295], ["O", 0.8903, 0.8421, 0.846], ["O", 0.0581, 0.9202, 0.6579], ["O", 0.731, 0.1839, 0.676], ["O", 0.9776, 0.4391, 0.8756], ["Sr", 0.1773, 0.7722, 0.708], ["O", 0.4791, 0.3238, 0.6548], ["O", 0.8381, 0.1658, 0.6071], ["O", 0.8889, 0.0673, 0.6523], ["O", 0.8317, 0.1551, 0.9649], ["O", 0.99, 0.0235, 0.608], ["O", 0.2494, 0.2625, 0.7031], ["O", 0.3543, 0.8664, 0.9201], ["Sr", 0.8731, 0.9593, 0.7977], ["O", 0.8948, 0.1179, 0.7063], ["O", 0.7859, 0.4767, 0.9221], ["O", 0.965, 0.4881, 0.9645], ["O", 0.1657, 0.9171, 0.8335], ["O", 0.7891, 0.3674, 0.8316], ["Si", 0.8505, 0.0325, 0.6196], ["O", 0.0752, 0.2253, 0.8189], ["Si", 0.8002, 0.5151, 0.7148], ["Si", 0.399, 0.3434, 0.8795], ["Sr", 0.5681, 0.8151, 0.7243], ["O", 0.181, 0.292, 0.766], ["O", 0.3507, 0.7296, 0.8398], ["O", 0.8351, 0.6575, 0.6123], ["Si", 0.0236, 0.8135, 0.8522], ["Sr", 0.7933, 0.2356, 0.7351], ["O", 0.3361, 0.6858, 0.7034], ["O", 0.6911, 0.9856, 0.9226], ["O", 0.0209, 0.4843, 0.609], ["Sr", 0.6579, 0.6103, 0.8337], ["Sr", 0.8022, 0.7573, 0.6546], ["O", 0.333, 0.1382, 0.966], ["O", 0.5568, 0.5997, 0.7544], ["Sr", 0.3776, 0.683, 0.786], ["Sr", 0.2519, 0.143, 0.808], ["O", 0.3049, 0.6272, 0.611], ["Si", 0.3329, 0.8392, 0.9527], ["Si", 0.1595, 0.4763, 0.623], ["O", 0.6068, 0.8391, 0.8148], ["O", 0.5796, 0.9932, 0.8551], ["Si", 0.8227, 0.015, 0.9462], ["Sr", 0.3417, 0.3137, 0.9383], ["Si", 0.8181, 0.4925, 0.9552], ["Sr", 0.8088, 0.9687, 0.8775], ["Sr", 0.4917, 0.1622, 0.6875], ["Sr", 0.1899, 0.4567, 0.8474], ["Sr", 0.1874, 0.1888, 0.6547], ["Sr", 0.1648, 0.434, 0.7051], ["Si", 0.7202, 0.5566, 0.901], ["O", 0.9436, 0.4935, 0.7151], ["Sr", 0.4181, 0.3319, 0.7414], ["O", 0.5764, 0.7483, 0.8686], ["Si", 0.1544, 0.8506, 0.6471], ["O", 0.7888, 0.8586, 0.7495], ["O", 0.9602, 0.9924, 0.9666], ["O", 0.5621, 0.0198, 0.7476], ["Sr", 0.0509, 0.744, 0.7887], ["O", 0.4761, 0.9787, 0.9673], ["O", 0.3359, 0.6944, 0.9645], ["O", 0.0746, 0.8309, 0.8845], ["O", 0.8393, 0.6463, 0.9665], ["O", 0.6552, 0.362, 0.723], ["O", 0.4183, 0.3812, 0.8467], ["Si", 0.7342, 0.6921, 0.7586], ["O", 0.9025, 0.2183, 0.7791], ["O", 0.501, 0.9836, 0.6115], ["O", 0.7658, 0.5208, 0.8713], ["O", 0.6776, 0.3443, 0.9669], ["O", 0.6925, 0.8602, 0.9653], ["O", 0.184, 0.8288, 0.9657], ["O", 0.7851, 0.5734, 0.6845], ["O", 0.9514, 0.0781, 0.9209], ["O", 0.5004, 0.4801, 0.6092], ["O", 0.2651, 0.3644, 0.8925], ["O", 0.2951, 0.8354, 0.7654], ["Sr", 0.5402, 0.7089, 0.9235], ["O", 0.1375, 0.4365, 0.655], ["Si", 0.8838, 0.4824, 0.8548], ["Sr", 0.8722, 0.4509, 0.6525], ["O", 0.506, 0.5198, 0.9644], ["O", 0.3115, 0.9435, 0.6632], ["O", 0.8289, 0.6367, 0.7394], ["O", 0.6608, 0.9007, 0.6784], ["O", 0.1649, 0.3446, 0.9641], ["Sr", 0.3288, 0.9343, 0.87], ["Si", 0.7889, 0.0706, 0.6794], ["Si", 0.0738, 0.3068, 0.7892], ["O", 0.7072, 0.8729, 0.6112], ["O", 0.7746, 0.7188, 0.9107], ["O", 0.7829, 0.6854, 0.7905], ["O", 0.0791, 0.9683, 0.7777], ["O", 0.4452, 0.1263, 0.782], ["O", 0.1672, 0.3413, 0.6078], ["Sr", 0.062, 0.0591, 0.7332], ["O", 0.643, 0.3331, 0.6098], ["Sr", 0.0407, 0.3428, 0.921], ["O", 0.5416, 0.4727, 0.9001], ["Sr", 0.5721, 0.1296, 0.9246], ["Sr", 0.6645, 0.1475, 0.8081], ["Sr", 0.4333, 0.8135, 0.6502], ["O", 0.3504, 0.1948, 0.6087], ["O", 0.0913, 0.6867, 0.6579], ["O", 0.1717, 0.8522, 0.6121], ["O", 0.1432, 0.4797, 0.7967]]}, "definitions": "The barrier for holes is the channel's valence edge less the insulator's, and that for electrons is the insulator's conduction edge less the channel's. By our own rule, the glass's valence edge passes over one filled level for every 20 anions, which in oxides usually puts it 0.2 to 0.7 eV under the highest, and with nitrogen can put it further. Its conduction edge passes over up to as many empty levels that are spread over fewer than ten atoms.", "run_times": ["r²SCAN and HSE06 on the channel's crystal (8 atoms): 8 s on 16 vCPUs (Intel Xeon).", "melt, quench and vibrations of the glass with PET-MAD, 6 runs (108 atoms): 1,565 to 3,192 s each on 4 vCPUs (AMD EPYC).", "r²SCAN relaxation of the glass in the DFT code, 6 runs (108 atoms): 127 to 496 s each on 16 vCPUs (AMD EPYC, Intel Xeon).", "levels of the glass in the DFT code, once with HSE06 and twice with dielectric-dependent PBE0, 6 runs (108 atoms): 203 to 370 s each on 16 vCPUs (AMD EPYC, Intel Xeon).", "melt and quench of the insulator on the channel with PET-MAD, 10 runs (281 atoms): 1,185 to 1,636 s each on 16 vCPUs (AMD EPYC).", "r²SCAN relaxation of the stack in the DFT code, 10 runs (377 atoms): 220 to 976 s each on 16 vCPUs (Intel Xeon)."]}